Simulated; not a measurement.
{"formula": "CdTiO3", "space_group": "R-3", "property": "spin–orbit splittings at the band edges", "method": {"name": "r²SCAN with spin–orbit coupling", "program": "dft", "known_error": "In our tests on 11 semiconductors with no atom heavier than tellurium, r²SCAN's split-off energies were typically 5% under the measured ones (in Carrier and Wei, arXiv:cond-mat/0403409), while its gaps are usually too narrow, and its spin splittings have had only one test against measurement (Sakano et al., arXiv:1205.3005)."}, "notes": ["The bands, and so the gap, were made self-consistent with spin–orbit coupling, with no atom moved.", "The crystal has an inversion, which with time reversal keeps every level twofold, so no band's spins are split.", "Coordinates of k are in the reciprocal axes of the conventional cell.", "The remaining notes are on the crystal's structure and ground state.", "In a wide-gap oxide of Ti, V, Nb, Ta, Mo or W, the gap in r²SCAN is typically 0 to 15% below the measured edge of absorption, by our tests."], "values": {"r²SCAN_gap_without_the_coupling_eV": 3.51, "r²SCAN_gap_with_the_coupling_eV": 3.51, "valence_top_at": "near k = (0.51, −0.47, 0.45)", "conduction_bottom_at": "near k = (0.03, 0.28, 0.08)", "valence_spin_splitting_meV": 0, "valence_spin_splitting_coefficient_α_eV_Å": 0, "conduction_spin_splitting_meV": 0, "conduction_spin_splitting_coefficient_α_eV_Å": 0}, "measured": ["Measured on TiCdO3 (R-3): band gap 4.03 eV (film, 174.85 nm, UV-Vis transmission).", "Measured on TiCdO3 (R-3): band gap 3.98 eV (film, 125.07 nm, UV-Vis transmission)."], "structure": {"cell": {"a": 5.247, "c": 14.866}, "sites": [["Cd", "6c", 0, 0, 0.1368], ["Ti", "6c", 0, 0, 0.3505], ["O", "18f", 0.0112, 0.3896, 0.9259]], "relaxed_in": "r²SCAN", "starting_structure": "a calculated one from the Materials Project"}, "ground_state": {"method": "r²SCAN", "program": "dft", "energy_above_hull_meV_per_atom": 0, "magnetic_order": "none"}, "notes_on_the_results": {"notes": ["Without the coupling, neither edge is a threefold level that lies clear of the other bands, so no split-off energy is given."]}, "run_times": {"this_property": ["r²SCAN+SOC single point with band energies (10 atoms, 98 k-points, with a search for the band edges over many further k-points): 9 s on 16 vCPUs (AMD EPYC)."]}}